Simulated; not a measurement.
{"material": "amorphous Si₉₃Ca₇ oxynitride with 51% N", "nominal_atomic_percent": {"Ca": 2.76, "N": 30.9, "O": 29.69, "Si": 36.65}, "how_its_cells_were_made": "The learned potential PET-MAD-S 1.6 cooled 6 melts of about 102 atoms (starting temperature 3900 to 4200 K) at 86 to 92 K/ps, with its pressure corrected to DFT's, to 45% of their starting temperature, and then to 300 K in a few ps. VASP, in r²SCAN+rVV10 without spin, then relaxed each glass's atoms and volume at 0 K. Springs kept the hot anions from pairing. So fast a quench leaves more disorder than a real glass has, and the composition may really crystallise or unmix.", "cell": "Number 2 of 6. One cell's values scatter about the glass's.", "atoms_in_the_cell": {"Ca": 3, "N": 32, "O": 31, "Si": 38}, "structure": {"method": "A learned potential's quench, last relaxed in r²SCAN+rVV10 by our DFT code.", "cubic_cell_side_angstrom": 10.698, "positions_angstrom": {"Ca": [[5.81, 0.22, 6.62], [4.27, 7.91, 6.62], [7.03, 2.23, 1.03]], "N": [[7.39, 0.18, 8.46], [9.55, 7.02, 5.5], [8.1, 5.05, 4.04], [9.06, 8.64, 0.66], [8.48, 4.59, 6.75], [4.95, 0.97, 0.36], [2.41, 1.13, 1.29], [0.2, 8.51, 4.1], [5.79, 4.87, 5.78], [0.19, 4.65, 5.24], [1.31, 3.81, 7.79], [1.89, 2.66, 4.02], [1.15, 6.62, 6.96], [3.34, 9.32, 0.03], [8.69, 0.88, 0.19], [0.39, 8.07, 9.41], [2.94, 4.96, 5.57], [3.08, 2.94, 9.98], [4.14, 4.55, 8.09], [1.38, 7.55, 1.26], [9.26, 10.53, 2.95], [2.17, 0.44, 9.19], [5.03, 5.29, 3.08], [8.68, 8.44, 7.82], [10.05, 6.17, 2.71], [9.36, 2.17, 8.13], [3.13, 7.43, 4.39], [1.89, 5.21, 2.97], [8.36, 4.26, 1.18], [3.66, 9.44, 2.4], [0.32, 9.95, 1.29], [6.61, 7.12, 1.4]], "O": [[5.2, 5.29, 0.03], [3.67, 1.12, 3.79], [0.38, 9.08, 6.83], [8.17, 7.89, 3.4], [2.83, 7.97, 8.56], [10.1, 10.47, 8.92], [8.03, 9.39, 5.31], [1.28, 0.2, 3.66], [6.95, 2.36, 6.49], [2.08, 5.68, 9.43], [4.45, 1.6, 8.2], [0.21, 5.24, 0.6], [7.13, 6.88, 6.2], [7.0, 0.71, 4.44], [9.74, 4.43, 9.28], [2.45, 1.2, 6.36], [6.13, 8.84, 7.36], [10.28, 3.59, 2.92], [5.55, 7.91, 3.78], [3.83, 6.87, 1.41], [3.7, 9.98, 7.75], [6.53, 3.07, 3.79], [6.82, 8.41, 9.84], [5.89, 3.11, 9.69], [4.32, 2.74, 5.76], [8.57, 6.37, 10.24], [6.83, 9.75, 2.61], [8.94, 2.42, 5.25], [0.53, 2.42, 10.08], [4.39, 9.68, 5.22], [6.57, 5.43, 8.43]], "Si": [[10.62, 3.19, 8.77], [4.3, 4.27, 6.36], [2.23, 1.3, 2.97], [0.86, 6.04, 1.86], [0.12, 8.46, 0.43], [6.32, 4.71, 4.1], [3.07, 0.81, 7.79], [4.62, 2.04, 9.81], [5.23, 6.06, 1.48], [7.0, 5.43, 6.87], [10.2, 9.03, 8.25], [9.35, 5.02, 0.03], [4.1, 8.76, 3.94], [7.21, 9.22, 8.48], [9.27, 5.23, 5.37], [7.88, 10.16, 3.84], [8.22, 8.06, 6.25], [0.9, 3.99, 3.79], [1.52, 7.0, 8.64], [9.29, 10.36, 1.15], [0.2, 9.92, 3.04], [9.08, 4.7, 2.61], [7.77, 7.61, 0.17], [6.71, 8.13, 2.73], [8.52, 2.84, 6.84], [3.79, 10.66, 1.08], [2.91, 9.52, 9.15], [1.94, 1.7, 10.43], [1.38, 4.98, 6.42], [9.64, 7.4, 3.74], [0.47, 7.83, 5.78], [5.45, 4.64, 9.27], [2.99, 8.23, 1.31], [7.36, 2.19, 4.87], [8.79, 0.76, 9.17], [2.62, 4.21, 8.9], [3.08, 1.98, 5.06], [3.23, 5.82, 3.95]]}}, "density": {"method": "The volume that VASP's r²SCAN+rVV10 gave after the learned potential's quench.", "known_error": "It was 4% from the measured density (root mean square) in 45 oxide glasses and dense films.", "g_per_cm3": 2.89}, "thermal_conductivity": {"method": "Calculated by the harmonic theory of Allen and Feldman, in r²SCAN+rVV10 without spin, by our plane-wave PAW DFT code. That relaxed the cell's atoms again at its volume, to 0.003 eV/Å, and found its force constants by perturbation theory, at 500 eV and Γ. They were interpolated to 4×4×4 wavevectors, with the long-ranged forces of the Born charges. A mode's diffusivity sums its couplings to the others by the heat flux, and we gave that sum's delta function a Gaussian's standard deviation of 1.6 meV, which is four spacings of the lower half of the modes. The modes have Bose–Einstein statistics, and the structure is frozen at every temperature. Anharmonicity, the long free paths of sound waves, any electrons' heat and a film's interfaces are left out.", "known_error": "It usually reads low, and it failed its check on films. For about 55 bulk oxide glasses at room temperature, it gave a median 0.8 of the measured value, and 0.65 to 1.1 for eight in ten. About a quarter of those were measured as diffusivities, which we multiplied by our own heat capacities. For 19 oxide and nitride films the median was 0.8 too, but that range was 0.5 to 1.6, and it predicted the changes between one laboratory's films no better than assuming none. In–Zn and In–Ga–Zn oxides read 0.45 to 0.75, and no oxide of Hf or Zr could be checked. Other temperatures are nearly unchecked, and the cold values can be much lower still, as Si₃N₄'s was at 100 K.", "at_300_k_w_per_m_k": 1.08, "along_x_y_and_z_at_300_k_w_per_m_k": [0.863, 1.12, 1.25], "by_temperature_w_per_m_k": {"100 K": 0.44, "150 K": 0.674, "200 K": 0.847, "250 K": 0.977, "300 K": 1.08, "400 K": 1.21, "500 K": 1.3, "600 K": 1.36}}, "dielectric_response": {"method": "Perturbation theory in r²SCAN+rVV10 by our DFT code, on a shifted 2×2×2 mesh, with the ions' part from the harmonic modes at Γ. One soft mode can dominate that part in a cell.", "known_error": "These weren't themselves checked against measurements. In 356 oxide cells both constants were a median 2% above those of a method in VASP, whose static constant erred by about 25% against measured oxides. That one was 1.6 to 1.8 times too high for five of nine films with much La or Zr, and only 0.4 to 0.6 of the four highest measured constants, those of Nb₂O₅, SrTa₂O₆, LaLuO₃ and a bismuth borate.", "electronic_dielectric_constant": 3.31, "static_dielectric_constant": 7.68, "mean_born_charges_e": {"Ca": 2.53, "N": -2.24, "O": -1.86, "Si": 3.2}}, "run_times": ["r²SCAN+rVV10 relaxation, perturbation theory with a field and Allen–Feldman sums in our DFT code (104 atoms): 345 s on 16 vCPUs (AMD EPYC)."]}